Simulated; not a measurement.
{"formula": "BaZn2(BO3)2", "space_group": "P2_12_12_1", "property": "electronic permittivity and Born charges", "method": {"name": "HSE06 perturbation theory, with the ions held, on the structure from r²SCAN", "program": "dft", "known_error": "In our tests of HSE06 on 19 crystals without moments, the electronic permittivity was typically 2% from the measured one, and at worst 35% too low."}, "notes": ["The indices and the reflectance, at normal incidence, hold well below the gap and above the vibrations, and the polarisability is by Clausius and Mossotti's relation. A single permittivity is a mean over directions, and the single index and the reflectance follow from the mean electronic permittivity. The principal indices are listed lowest first, and the birefringence is their spread.", "Tensors have x along a and y in the plane of a and b, and a Born tensor is that of the atom at its site's listed position, with a row for each direction of the field. An element's sites are numbered in the structure's order.", "The structure's stability wasn't tested in HSE06.", "The remaining notes are on the crystal's structure and ground state.", "The gap in r²SCAN is typically 20 to 30% too narrow, by our tests."], "values": {"electronic_permittivity": 2.93, "refractive_index": 1.71, "principal_refractive_indices": [1.681, 1.726, 1.73], "birefringence": 0.048, "reflectance_below_the_gap": 0.069, "electronic_polarisability_Å3_per_formula_unit": 13.0, "electronic_permittivity_tensor": [[2.99, 0, 0], [0, 2.83, 0], [0, 0, 2.98]], "born_charges_e": [{"site": "Ba", "mean": 2.71, "tensor": [[2.58, 0.11, 0.06], [0.05, 2.8, -0.02], [0.04, -0.07, 2.76]]}, {"site": "Zn1", "mean": 2.03, "tensor": [[2.02, -0.05, 0.08], [-0.07, 1.91, 0.14], [-0.09, -0.03, 2.15]]}, {"site": "Zn2", "mean": 2.08, "tensor": [[2.15, 0.07, 0.03], [0.13, 2.07, 0.04], [0.05, 0.05, 2.04]]}, {"site": "B1", "mean": 2.04, "tensor": [[2.75, -0.2, -0.02], [-0.16, 1.27, 0.86], [0.19, 1.13, 2.1]]}, {"site": "B2", "mean": 2.07, "tensor": [[2.61, 0.48, 0.54], [0.76, 1.18, -0.7], [0.29, -0.78, 2.43]]}, {"site": "O1", "mean": -1.82, "tensor": [[-1.61, 0.1, 0.28], [0.15, -1.86, -0.47], [0.36, -0.55, -1.97]]}, {"site": "O2", "mean": -1.79, "tensor": [[-1.94, 0.03, -0.68], [0.13, -1.24, -0.28], [-0.54, -0.4, -2.2]]}, {"site": "O3", "mean": -1.8, "tensor": [[-1.7, 0.31, -0.2], [0.27, -1.46, 0.26], [-0.25, 0.4, -2.25]]}, {"site": "O4", "mean": -1.8, "tensor": [[-1.88, -0.18, 0.36], [-0.07, -1.53, 0.44], [0.32, 0.59, -1.99]]}, {"site": "O5", "mean": -1.86, "tensor": [[-2.4, -0.33, -0.04], [-0.49, -1.66, 0.23], [0.01, 0.14, -1.52]]}, {"site": "O6", "mean": -1.87, "tensor": [[-2.59, 0.02, 0.22], [0, -1.48, 0.01], [0.3, 0.06, -1.54]]}]}, "structure": {"cell": {"a": 4.922, "b": 9.307, "c": 12.131}, "sites": [["Ba", "4a", 0.0306, 0.1047, 0.271], ["Zn", "4a", 0.0473, 0.1302, 0.6052], ["Zn", "4a", 0.0497, 0.3417, 0.0314], ["B", "4a", 0.0303, 0.166, 0.8337], ["B", "4a", 0.0598, 0.4105, 0.5067], ["O", "4a", 0.0372, 0.8342, 0.9054], ["O", "4a", 0.0867, 0.9386, 0.0861], ["O", "4a", 0.0997, 0.5932, 0.748], ["O", "4a", 0.1219, 0.7495, 0.5926], ["O", "4a", 0.1692, 0.5394, 0.0128], ["O", "4a", 0.1922, 0.8335, 0.3425]], "relaxed_in": "r²SCAN", "starting_structure": "a measured one from the Crystallography Open Database"}, "ground_state": {"method": "r²SCAN", "program": "dft", "energy_above_hull_meV_per_atom": 5, "magnetic_order": "none"}, "run_times": {"this_property": ["HSE06 single point (44 atoms, 6 k-points): 30 s on 16 vCPUs (AMD EPYC).", "HSE06 DFPT permittivity and Born charges with their ground state (44 atoms, 6 k-points, further k-points of its own for the field's response): 4.6 min on 16 vCPUs (AMD EPYC).", "Together these used 81 vCPU-minutes."]}}